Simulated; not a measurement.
{"property": "capture of carriers at a defect's level", "host": "monoclinic HfO₂", "formula": "HfO2", "space_group": "P2_1/c", "defect": "W on a site of Hf next to a vacancy of Hf", "symbol": "W_Hf–v_Hf", "level": "(-2/-3)", "series": ["Capture at the levels of W_Hf–v_Hf in monoclinic HfO₂", "Capture at the (-2/-3) level of W_Hf in monoclinic HfO₂, alone and with a neighbouring defect", "Capture at the (-2/-3) level of v_Hf in monoclinic HfO₂, alone and with a neighbouring defect"], "method": "Every value is calculated by DFT, and not measured, in our plane-wave PAW DFT code. Each is under its method's name: the screened hybrid HSE06; DD-r²SCAN, which is r²SCAN with a share of 1/ε∞ = 0.22 of unscreened exact exchange; the middle-range hybrid HISS; or plain r²SCAN, whose gap is too narrow. The cell has 144 sites, on r²SCAN's lattice, with one mean-value k-point and smooth cutoffs centred on 510 eV (HSE06 and HISS) and 540 eV (DD-r²SCAN and r²SCAN). Each charge's start came from a search of many sites, shapes and spins in r²SCAN and HSE06, on an earlier build. HSE06 relaxed those starts. To find two states that a downhill path joins, one charge's structure is then given the other charge and relaxed. Each method relaxed both states at those spins, and followed each along the line through the minima, with closed shells kept unpolarised. Lower electronic states were searched for at both minima's structures, and not at the other points. The points take a looser SCF tolerance than the default, which moved a test's energy by under 0.2 meV. Where the carrier leaves its orbital on the defect, the difference of the two curves is extended as a straight line. Levels have Kumagai and Oba's correction (Phys. Rev. B 89, 195205), and count from that method's own band edges. The ions beyond the cell are added, as a second vibration that a point charge displaces, to the relaxation energies, Huang–Rhys factors, light, barriers and cross-sections. Cross-sections follow Alkauskas, Yan and Van de Walle (Phys. Rev. B 90, 075202), on each method's anharmonic curves. All take HSE06's electron–phonon coupling with the bands within 26 meV of the edge, uncorrected for the cell's charge, and a point charge's Sommerfeld factor at HSE06's harmonic mean mass. That analysis is by our own code. There is no spin–orbit coupling, dispersion term, vibrational entropy or narrowing of the gap by vibrations.", "lab_check": {"result": "This kind missed most of the marks that were set before it was compared with measurements. Only its levels passed. The figures are HSE06's, mostly for Si, Ge and GaN, and no gate oxide or silicon nitride was checked.", "levels": "Passed in HSE06 and DD-r²SCAN, and missed in the other two. 55 of 57 were found, and missed by 0.13 eV on average (10% of the gap), and by up to 0.67. DD-r²SCAN's missed by 0.13, HISS's by 0.18 and r²SCAN's by 0.28. Differences within a host missed by 0.14 eV, which is 90% of their mean size, though those over 0.2 eV had the right sign in 93% of pairs. The only three in oxides (Ga₂O₃ and ZnO) were all about 0.4 eV too shallow (34 to 71% of their depth). HSE06's gaps of GaN and AlN are 8% too narrow, and the other hybrids' 5 to 16% too wide. Oxides' gaps may be further off.", "relaxation_energies": "Missed. 20 were too large by 0.17 eV on average (53% of the measured mean), as an offset and not a factor, and the other hybrids' were larger still. In GaN about 0.07 eV of that comes from how the measured ones are defined. Changes within a host were good to 28%, and those over 0.1 eV had the right sign in 96% of pairs. Ten phonon energies were 37% too low, largely as they leave out the ions beyond the cell.", "light": "Missed. All 16 energies were too low, by 0.45 eV on average (17%; DD-r²SCAN's missed by 12% and HISS's by 11%) and by up to 1.3 in ZnO, though changes over 0.2 eV within a host all had the right sign. Ten widths in GaN were within 11% on average, but their order was unreliable.", "cross_sections": "Missed badly. 30 of 44 got a value. The 16 that release under three times their relaxation energy were off by a median factor of 10, and by up to 10⁵. The other 14 were off by a median factor of about 6,000, and by up to 10¹⁰ or more, nearly all too low, as were all 7 at attractive centres.", "barriers": "Missed. The cross-sections' own had a value for only 11, which missed by 0.02 eV on average, or as much as their size. Of the 16 classical barriers on the curves, 8 were under 0.1 eV, and the rest were 0.12 to 2.3 eV. So a high barrier or a small cross-section here doesn't show that the real capture is slow."}, "known_error": "A random sample, of 69 levels of 25 defects, was repeated in HSE06 in a cell about twice as large, at one k-point. In gaps over 2 eV the levels moved by 0.3% of the gap on average, the relaxation energies by 1.5% of their mean and the barriers by 5% of theirs. In narrower gaps those were 1.3%, 7% and 27%, the last mostly in a few cases. Cross-sections typically moved under twofold, but at worst by over 10⁵ (in Ge). By the later, fuller set of those repeats, about one in nine distances between the minima, and one in seven Huang–Rhys factors, moved by 10% or more. Searching 26 crossings in all coordinates changed their barriers by about 20% of their mean, and lowered 5 by over 0.1 eV. In a small cell, VASP's HSE06 repeated 172 sums of the two relaxation energies to 0.3% of their mean in the wider gaps, and to 0.5% in the narrower. In one more it ended in another electronic state, and was 55% higher. A barrier that rests on an extended curve is rough. Searching 61 defects again, with three times the random moves, found a lower state at 7 of their 183 stable charges (4%).", "definitions": "Q is the mass-weighted distance along the straight line from the higher charge's minimum (x = 0) to the lower's (x = 1). A charge's relaxation energy is its energy at the other's structure above its own minimum. Its phonon energy is from the cell's curvature along Q about that minimum, and its Huang–Rhys factor counts the phonons in its relaxation. A barrier on the curves is the least classical energy at which the two states meet, with the carrier at its band's edge. Tunnelling or a crossing off the line can make a real activation energy far lower, and a repulsive centre's field adds to it. Marcus's is (released − λ)²/4λ, for the mean relaxation energy λ, where the two are within twofold. A capture is inverted if it releases more than the final charge's relaxation energy. Light's energies are vertical ones, between the level and that band's edge. They're given where they lie in the gap and both charges keep the carrier on the defect, and don't show that it glows. A width is at half height, for a Gaussian. It takes one vibration along the line for all those in the cell, and so is narrower than they would give wherever soft and stiff ones both take part. A cross-section is for direct capture by many phonons alone, into one final structure, and is the coefficient over √(3kT/m), with the density-of-states mass. It leaves out capture through excited or hydrogen-like states, other vibrations, Auger capture and light, so a real one can be far larger. The carrier is taken to be in its band, though many oxides trap holes by themselves. A host's atom between the sites, with an empty site beside it, has sometimes just swung aside by about 1 Å, with its bonds whole. A small v is a vacancy.", "notes_with_values_in_HSE06_unless_they_name_another_method": ["In this host HSE06 traps a hole with no defect, about 0.11 eV from its band's edge. So a defect binds one only by as much as its level is deeper than that."], "band_gap_eV": {"HSE06": 5.72, "DD-r²SCAN": 6.58, "HISS": 6.58, "r²SCAN": 4.59}, "level_above_valence_band_eV": {"HSE06": 3.96, "DD-r²SCAN": 4.29, "HISS": 4.36, "r²SCAN": 3.31}, "distance_between_the_minima_u½Å": {"HSE06": 1.9, "DD-r²SCAN": 1.91, "HISS": 1.87, "r²SCAN": 1.83}, "longest_move_of_an_atom_Å": {"HSE06": 0.16, "DD-r²SCAN": 0.16, "HISS": 0.16, "r²SCAN": 0.15}, "part_of_each_relaxation_energy_from_ions_beyond_the_cell_eV": 0.28, "states": [{"charge": -2, "net_spin_μB": 0, "structure_in_HSE06": "One W lies on a 7-fold site of Hf, with 7 O at 1.75 to 2.28 Å. A 7-fold site of Hf is empty, 3.14 Å from the W.", "relaxation_energy_eV": {"HSE06": 0.99, "DD-r²SCAN": 1.03, "HISS": 1.07, "r²SCAN": 0.9}, "phonon_energy_meV": {"HSE06": 41, "DD-r²SCAN": 42, "HISS": 44, "r²SCAN": 40}, "Huang_Rhys_factor": {"HSE06": 21.0, "DD-r²SCAN": 21.0, "HISS": 21.0, "r²SCAN": 19.0}}, {"charge": -3, "net_spin_μB": 1, "structure_in_HSE06": "One W lies on a 7-fold site of Hf, with 7 O at 1.81 to 2.30 Å. A 7-fold site of Hf is empty, 3.16 Å from the W.", "relaxation_energy_eV": {"HSE06": 0.95, "DD-r²SCAN": 0.99, "HISS": 1.03, "r²SCAN": 0.87}, "phonon_energy_meV": {"HSE06": 41, "DD-r²SCAN": 42, "HISS": 44, "r²SCAN": 39}, "Huang_Rhys_factor": {"HSE06": 20.0, "DD-r²SCAN": 21.0, "HISS": 21.0, "r²SCAN": 18.0}}], "electron_capture": {"reaction": "W_Hf–v_Hf(-2) + e⁻ → W_Hf–v_Hf(-3)", "centre": "repulsive", "energy_released_eV": {"HSE06": 1.76, "DD-r²SCAN": 2.29, "HISS": 2.22, "r²SCAN": 1.28}, "barrier_on_the_curves_eV": {"r²SCAN": 0.06}, "Marcus's_barrier_eV": {"HSE06": 0.16, "DD-r²SCAN": 0.41, "HISS": 0.32, "r²SCAN": 0.04}, "emitted_light_eV": {"HSE06": 0.81, "DD-r²SCAN": 1.3, "HISS": 1.18, "r²SCAN": 0.41}, "its_width_at_0_K_eV": {"HSE06": 0.51, "DD-r²SCAN": 0.52, "HISS": 0.53}, "absorbed_light_that_frees_the_carrier_eV": {"HSE06": 2.75, "DD-r²SCAN": 3.32, "HISS": 3.29, "r²SCAN": 2.18}, "direct_multiphonon_cross_section_at_300_K_cm²": {"HSE06": 4.9e-21, "DD-r²SCAN": 1.3e-23, "HISS": 7.7e-23, "r²SCAN": 1.1e-19}, "its_range_among_the_hybrids_in_decades": 2.6, "in_HSE06": {"coupling_eV_per_u½Å": 0.015, "coupling_taken_at": "W_Hf–v_Hf(-3)", "Sommerfeld_factor_at_300_K": 0.00016, "coefficient_at_300_K_cm³_per_s": 4.6e-14, "cross_section_cm²": {"150 K": 1.7e-22, "450 K": 3.5e-20}, "its_activation_energy_near_300_K_eV": 0.13}}, "hole_capture": {"reaction": "W_Hf–v_Hf(-3) + h⁺ → W_Hf–v_Hf(-2)", "centre": "attractive", "energy_released_eV": {"HSE06": 3.96, "DD-r²SCAN": 4.29, "HISS": 4.36, "r²SCAN": 3.31}, "barrier_on_the_curves_eV": {"HSE06": "over 2.5", "DD-r²SCAN": "over 2.5", "HISS": "over 2.5"}, "Marcus's_barrier_eV": {"HSE06": 2.31, "DD-r²SCAN": "over 2.5", "HISS": "over 2.5", "r²SCAN": 1.65}, "emitted_light_eV": {"HSE06": 2.97, "DD-r²SCAN": 3.26, "HISS": 3.29, "r²SCAN": 2.4}, "its_width_at_0_K_eV": {"HSE06": 0.53, "DD-r²SCAN": 0.54, "HISS": 0.56, "r²SCAN": 0.51}, "absorbed_light_that_frees_the_carrier_eV": {"HSE06": 4.91, "DD-r²SCAN": 5.28, "HISS": 5.39, "r²SCAN": 4.18}, "doubts_on_the_cross_section": "In HSE06 the capture releases over three times its relaxation energy, where one vibration gives far too little, and other routes usually take over. An attractive centre often captures much faster through its hydrogen-like states.", "direct_multiphonon_cross_section_at_300_K_cm²": {"HSE06": "under 1e-24", "DD-r²SCAN": "under 1e-24", "HISS": "under 1e-24", "r²SCAN": "under 1e-24"}, "in_HSE06": {"coupling_eV_per_u½Å": 0.0042, "coupling_taken_at": "W_Hf–v_Hf(-2)", "Sommerfeld_factor_at_300_K": 45.0}}, "agreement_between_methods": {"the_level_lies": {"in the gap's upper half": "HSE06, DD-r²SCAN, HISS and r²SCAN"}, "the_lower_barrier_on_the_curves_is": {"the electron's": "HSE06, DD-r²SCAN, HISS and r²SCAN"}, "the_electron's_capture_is": {"inverted": "HSE06, DD-r²SCAN, HISS and r²SCAN"}, "the_hole's_capture_is": {"inverted": "HSE06, DD-r²SCAN, HISS and r²SCAN"}, "range_of_λ_among_the_hybrids_as_percent_of_its_mean": 8}, "atoms_in_HSE06": {"orbital_that_takes_the_carrier": "By Löwdin's projections at x = 0.5 and one k-point, which can make like atoms differ, it has 64% on W1 (mostly d) and 11% on O1 (mostly p), and 1% on the half of the atoms that is furthest from the defect.", "bonds_and_near_distances_that_change_most_Å_from_-2_to_-3": ["Hf1–O1 2.154 → 2.008", "O1–O4 3.021 → 3.137", "O2–O1 2.556 → 2.665", "O1–W1 1.750 → 1.846", "O14–Hf1 2.178 → 2.272", "O6–W1 2.217 → 2.302", "O3–W1 1.879 → 1.961", "Hf2–O3 2.173 → 2.095", "O11–O2 3.256 → 3.330"], "shortest_distances_between_a_vacancy's_neighbours_Å": ["O–O 2.56 → 2.67 (2.57 in the perfect crystal)", "O–O 2.71 → 2.72 (2.53 in the perfect crystal)", "O–O 2.81 → 2.81 (2.57 in the perfect crystal)", "O–O 2.85 → 2.83 (2.53 in the perfect crystal)", "O–O 2.86 → 2.87 (2.65 in the perfect crystal)", "O–O 2.94 → 2.96 (2.73 in the perfect crystal)"], "columns": "atom | place at x = 0, in Å from the defect's middle | move to x = 1, in Å | moments at x = 0 and 1, in μB | Bader charges likewise", "nearest_atoms": ["W1 | 1.15 -0.23 1.04 | 0.03 0.00 0.00 | 0.00 0.74 | 3.16 2.83", "O1 | -0.21 0.86 1.10 | -0.12 -0.04 0.10 | 0.00 0.07 | -1.06 -1.18", "O2 | 0.72 -0.79 -0.61 | 0.05 0.02 -0.02 | 0.00 0.00 | -1.08 -1.13", "O3 | 0.16 -1.65 1.78 | -0.03 -0.04 0.04 | 0.00 0.04 | -1.25 -1.30", "O4 | 0.00 1.88 -1.74 | 0.00 0.01 0.00 | 0.00 0.00 | -1.27 -1.27", "O5 | 1.97 1.20 2.48 | -0.02 0.06 0.04 | 0.00 0.01 | -1.37 -1.38", "O6 | 2.91 -1.29 0.21 | 0.07 -0.06 -0.06 | 0.00 0.02 | -1.39 -1.39", "O7 | 2.35 1.29 -0.04 | 0.01 0.03 0.00 | 0.00 0.02 | -1.39 -1.39", "O8 | 2.37 -1.21 2.70 | 0.01 0.02 -0.01 | 0.00 0.01 | -1.37 -1.38", "O9 | -1.89 -1.35 -2.60 | -0.01 0.00 0.00 | 0.00 0.00 | -1.34 -1.34", "O10 | -2.81 1.46 0.11 | -0.05 0.00 -0.01 | 0.00 0.00 | -1.36 -1.36", "O11 | -2.36 -1.45 0.22 | -0.02 -0.01 0.00 | 0.00 0.00 | -1.34 -1.34", "O12 | -2.44 1.40 -2.82 | 0.00 0.00 0.00 | 0.00 0.00 | -1.36 -1.36", "Hf1 | -1.64 2.41 1.57 | 0.05 -0.07 -0.02 | 0.00 0.02 | 2.77 2.75", "O13 | -0.87 1.76 3.48 | -0.03 0.06 0.07 | 0.00 0.00 | -1.36 -1.36", "Hf2 | -1.65 -2.82 1.53 | 0.03 0.02 0.01 | 0.00 0.01 | 2.75 2.75", "O14 | -2.66 3.92 2.75 | -0.01 0.02 0.00 | 0.00 0.00 | -1.41 -1.41"]}, "curves_in_HSE06": {"columns": "x | Q in u½Å | the cell's energy in eV above its own minimum, of W_Hf–v_Hf(-2) | of W_Hf–v_Hf(-3). Brackets mark a point that the curve leaves out, as one charge's electrons are changing their state there or before it, and a dash one that wasn't obtained.", "points": ["-1.89 | -3.60 | 2.601 | –", "-1.39 | -2.65 | 1.402 | (3.473)", "-0.91 | -1.74 | 0.602 | (2.271)", "-0.44 | -0.85 | 0.142 | 1.333", "0.00 | 0.00 | 0.000 | 0.667", "0.25 | 0.48 | 0.044 | 0.384", "0.50 | 0.95 | 0.177 | 0.174", "0.75 | 1.43 | 0.397 | 0.044", "1.00 | 1.90 | 0.702 | 0.000", "1.45 | 2.75 | 1.461 | 0.145", "1.91 | 3.63 | 2.528 | 0.605", "2.38 | 4.52 | 3.902 | 1.404", "2.86 | 5.45 | 5.644 | 2.604"]}, "host_crystal": {"primitive_cell_Å": ["5.1136 0.0000 -0.0068", "0.0000 5.1816 0.0000", "-0.8647 0.0000 5.2237"], "supercell_matrix": [[-1, 2, -1], [1, 2, 1], [2, -1, -1]], "nearest_image_Å": 12.4, "means_over_directions_in_r²SCAN": {"optical_permittivity": 4.55, "static_permittivity": 17.6, "mean_longitudinal_optical_phonon_meV": 83}, "masses_of_one_band_and_valley_in_HSE06": {"electron": {"density_of_states": 1.6, "harmonic_mean": 1.3}, "hole": {"density_of_states": 3.1, "harmonic_mean": 2.7}}}, "run_times": ["HSE06 relaxation and search for lower electronic states in our DFT code, 3 runs (143 atoms): 29 to 53 s each on one H100.", "HSE06 in our DFT code: both charges' relaxations, the points of both curves, and the searches for lower electronic states (143 atoms): 272 s on one H100.", "HSE06 relaxation of the perfect supercell, and band edges in the primitive cell, in our DFT code (144 atoms): 19 s on one H200.", "HSE06 electron–phonon couplings with the band edges in our DFT code (143 atoms): 175 s on one H100.", "DD-r²SCAN in our DFT code: both charges' relaxations, the points of both curves, and the searches for lower electronic states (143 atoms): 316 s on one H100.", "DD-r²SCAN relaxation of the perfect supercell, and band edges in the primitive cell, in our DFT code (144 atoms): 17 s on one H200.", "HISS in our DFT code: both charges' relaxations, the points of both curves, and the searches for lower electronic states (143 atoms): 403 s on one H100.", "HISS relaxation of the perfect supercell, and band edges in the primitive cell, in our DFT code (144 atoms): 49 s on one H200.", "r²SCAN in our DFT code: both charges' relaxations, the points of both curves, and the searches for lower electronic states (143 atoms): 1,213 s on 32 vCPUs (Intel Xeon 6975P-C).", "r²SCAN relaxation of the perfect supercell, and band edges in the primitive cell, in our DFT code (144 atoms): 20 s on 32 vCPUs (AMD EPYC)."]}